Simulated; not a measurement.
{"series": "Reduction of M(III) with 2 × chloride, at a net charge of +1, to M(II), with no proton", "what_changes": "the element M", "about": "These values are gathered from the members' own records, and the series may have further members that aren't given here. A pair of members is compared in the methods that have both. The methods disagree on it if two put it in opposite orders, each by more than any stated margin, and it's otherwise too close to tell if one is within that margin. Signs are counted likewise. A percentage is null where the mean size is within the margin. Agreement between methods doesn't show that they're right.", "quantities": [{"quantity": "standard potential against the hydrogen electrode, in V, with 12 outer waters", "methods_and_checks": ["Single points in def2-TZVPD and SMD water, with any CCSD(T) in a local approximation (DLPNO) and near its basis limit, on B3LYP-D4's structures and vibrations of the lowest forms that a learned potential proposed, at 25 °C. Any CCSD(T) has ωB97M-V's outer waters. All methods share their arrangements, which scatter by about 6 kJ/mol a solute, so small differences between members may be chance. Against 76 potentials that were measured, or follow from measured constants, ωB97M-V's values with 12 outer waters were 0.20 V off on average (34% of their mean size), with a mean error of +0.12. The other methods' average misses were: PBE0-D3(BJ) 0.19, r²SCAN-D4 0.31, CCSD(T) 0.08 (on 12). Between like-charged cases that differ only in the ion or the ligand, the 104 changes were off by 35% of their measured mean size, and 96% of the 83 of 0.2 V or more had the right sign. Within one oxidation state, the 46 changes were off by 14% of their measured mean size, and 100% of the 35 of 0.2 V or more had the right sign. The check of ωB97M-V, whose marks were 0.3 V, 50% and 85%, was passed."], "members": [{"member": "V", "note": "[VCl₂(H₂O)₄]⁺ + e⁻ ⇌ [VCl₂(H₂O)₄].", "ωB97M-V": -0.12, "PBE0-D3(BJ)": -0.08, "r²SCAN-D4": -0.39}, {"member": "Cr", "note": "[CrCl₂(H₂O)₄]⁺ + e⁻ ⇌ [CrCl₂(H₂O)₃] + H₂O.", "ωB97M-V": -0.35, "PBE0-D3(BJ)": -0.26, "r²SCAN-D4": -0.77}, {"member": "Mn", "note": "[MnCl₂(H₂O)₄]⁺ + e⁻ ⇌ [MnCl₂(H₂O)₄].", "ωB97M-V": 1.67, "PBE0-D3(BJ)": 1.62, "r²SCAN-D4": 1.05}, {"member": "Fe", "note": "[FeCl₂(H₂O)₄]⁺ + e⁻ ⇌ [FeCl₂(H₂O)₄].", "ωB97M-V": 1.14, "PBE0-D3(BJ)": 0.98, "r²SCAN-D4": 0.41}, {"member": "Co", "note": "[CoCl₂(H₂O)₄]⁺ + e⁻ ⇌ [CoCl₂(H₂O)₄]. Its record lists a doubt.", "ωB97M-V": 1.83, "PBE0-D3(BJ)": 2.03, "r²SCAN-D4": 1.08}, {"member": "Ni", "note": "[NiCl₂(H₂O)₄]⁺ + e⁻ ⇌ [NiCl₂(H₂O)₄]. Its record lists a doubt.", "ωB97M-V": 2.46, "PBE0-D3(BJ)": 2.39, "r²SCAN-D4": 1.72}], "agreement": {"margin": 0.05, "all methods": {"on_each_member's_sign": {"agree": 6, "disagree": 0}, "on_each_pair's_order": {"agree": 14, "disagree": 0, "too_close_to_tell": 1}}, "PBE0-D3(BJ) against ωB97M-V": {"on_each_member's_sign": {"agree": 6, "disagree": 0}, "on_each_pair's_order": {"agree": 15, "disagree": 0}, "mean_difference": 0.00833, "mean_absolute_difference_as_percent_of_the_mean_size": 8.1, "mean_absolute_difference_in_changes_between_members_as_percent_of_their_mean_size": 11.6}, "r²SCAN-D4 against ωB97M-V": {"on_each_member's_sign": {"agree": 6, "disagree": 0}, "on_each_pair's_order": {"agree": 14, "disagree": 0, "too_close_to_tell": 1}, "mean_difference": -0.588, "mean_absolute_difference_as_percent_of_the_mean_size": 46.6, "mean_absolute_difference_in_changes_between_members_as_percent_of_their_mean_size": 17.0}}}, {"quantity": "standard potential against the hydrogen electrode, in V, with no outer waters", "methods_and_checks": ["Single points in def2-TZVPD and SMD water, with any CCSD(T) in a local approximation (DLPNO) and near its basis limit, on B3LYP-D4's structures and vibrations of the lowest forms that a learned potential proposed, at 25 °C. Each species' form was chosen by ωB97M-V, allowing for outer waters, and so needn't be its lowest without them, or in another method. Against 76 potentials that were measured, or follow from measured constants, ωB97M-V's values with no outer waters were 0.47 V off on average (83% of their mean size), with a mean error of +0.43. The other methods' average misses were: PBE0-D3(BJ) 0.36, r²SCAN-D4 0.27, LC-ωPBE-D3(BJ) 0.44, CCSD(T) 0.29 (on 12). Between like-charged cases that differ only in the ion or the ligand, the 104 changes were off by 29% of their measured mean size, and 99% of the 83 of 0.2 V or more had the right sign. Within one oxidation state, the 46 changes were off by 18% of their measured mean size, and 100% of the 35 of 0.2 V or more had the right sign. The check of ωB97M-V, whose marks were 0.3 V, 50% and 85%, was missed."], "members": [{"member": "V", "note": "[VCl₂(H₂O)₄]⁺ + e⁻ ⇌ [VCl₂(H₂O)₄].", "ωB97M-V": 0.33, "PBE0-D3(BJ)": 0.08, "r²SCAN-D4": -0.11, "LC-ωPBE-D3(BJ)": 0.23}, {"member": "Cr", "note": "[CrCl₂(H₂O)₄]⁺ + e⁻ ⇌ [CrCl₂(H₂O)₃] + H₂O.", "ωB97M-V": 0.19, "PBE0-D3(BJ)": 0.0, "r²SCAN-D4": -0.46, "LC-ωPBE-D3(BJ)": 0.12}, {"member": "Mn", "note": "[MnCl₂(H₂O)₄]⁺ + e⁻ ⇌ [MnCl₂(H₂O)₄].", "ωB97M-V": 1.78, "PBE0-D3(BJ)": 1.46, "r²SCAN-D4": 0.97, "LC-ωPBE-D3(BJ)": 1.57}, {"member": "Fe", "note": "[FeCl₂(H₂O)₄]⁺ + e⁻ ⇌ [FeCl₂(H₂O)₄].", "ωB97M-V": 1.22, "PBE0-D3(BJ)": 0.83, "r²SCAN-D4": 0.3, "LC-ωPBE-D3(BJ)": 1.15}, {"member": "Co", "note": "[CoCl₂(H₂O)₄]⁺ + e⁻ ⇌ [CoCl₂(H₂O)₄]. For [CoCl₂(H₂O)₄]⁺: Its closed shell is unstable: letting the spins polarise lowers PBE0's energy by 0.01 eV in a small basis, but the energies are the closed shell's. Its record lists a doubt.", "ωB97M-V": 2.28, "PBE0-D3(BJ)": 2.22, "r²SCAN-D4": 1.38, "LC-ωPBE-D3(BJ)": 2.07}, {"member": "Ni", "note": "[NiCl₂(H₂O)₄]⁺ + e⁻ ⇌ [NiCl₂(H₂O)₄]. Its record lists a doubt.", "ωB97M-V": 2.33, "PBE0-D3(BJ)": 2.05, "r²SCAN-D4": 1.95, "LC-ωPBE-D3(BJ)": 2.19}], "agreement": {"margin": 0.05, "all methods": {"on_each_member's_sign": {"agree": 4, "disagree": 2}, "on_each_pair's_order": {"agree": 14, "disagree": 1}}, "PBE0-D3(BJ) against ωB97M-V": {"on_each_member's_sign": {"agree": 5, "disagree": 0, "too_close_to_tell": 1}, "on_each_pair's_order": {"agree": 14, "disagree": 0, "too_close_to_tell": 1}, "mean_difference": -0.248, "mean_absolute_difference_as_percent_of_the_mean_size": 18.3, "mean_absolute_difference_in_changes_between_members_as_percent_of_their_mean_size": 12.1}, "r²SCAN-D4 against ωB97M-V": {"on_each_member's_sign": {"agree": 4, "disagree": 2}, "on_each_pair's_order": {"agree": 14, "disagree": 0, "too_close_to_tell": 1}, "mean_difference": -0.683, "mean_absolute_difference_as_percent_of_the_mean_size": 50.4, "mean_absolute_difference_in_changes_between_members_as_percent_of_their_mean_size": 24.8}, "LC-ωPBE-D3(BJ) against ωB97M-V": {"on_each_member's_sign": {"agree": 6, "disagree": 0}, "on_each_pair's_order": {"agree": 14, "disagree": 0, "too_close_to_tell": 1}, "mean_difference": -0.133, "mean_absolute_difference_as_percent_of_the_mean_size": 9.8, "mean_absolute_difference_in_changes_between_members_as_percent_of_their_mean_size": 6.8}}}]}